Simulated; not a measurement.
{"series": "Selective deposition: a molecule's loss from a layer of triazole [1,2,4-triazole] on amorphous Si₃N₄ with 4.3 NH₂ and 4.3 NH per nm², by each co-reactant", "what_changes": "the co-reactant", "about": "These values are gathered from the members' own records, and the series may have further members that aren't given here. A pair of members is compared in the methods that have both. The methods disagree on it if two put it in opposite orders, each by more than any stated margin, and it's otherwise too close to tell if one is within that margin. Signs are counted likewise. A percentage is null where the mean size is within the margin. Agreement between methods doesn't show that they're right.", "quantities": [{"quantity": "the energy of the fastest reaction's top, from the reactants, in eV", "methods_and_checks": ["Each member is the first loss from one small, full layer, of a molecule from its better-held half (or of the nearest pairs, for a disulfide). A molecule's going back as it came is left out of the losses by heat. Which sorts were searched depends on what lies near those molecules, such as a proton of the face's, so a difference between members may be their packings' doing. A lower path, or another reaction altogether, may exist. Plane-wave PAW DFT on slabs in the DFT code. Learned potentials proposed the structures, r²SCAN+rVV10 converged them, and any other method is a single point on those. Energies have no zero-point terms. The fastest of the searched reactions is taken for each member, by transition-state theory at 250 °C and 10 Pa, so its sort can change along the series. No rate can exceed the gas's collisions with a site. A star marks what is bound to the surface, and an amorphous face is one small patch, whose sites may not be typical. A product can fall back until its by-product leaves, or until a further step uses it up, which is assumed to take a second. An H atom that splits off an arriving molecule on a metal is assumed not to return. This method's transition states missed our check against measurements: r²SCAN+rVV10 put 18 of 19, mostly of small molecules on silicon and metals, lower against the gas than experiments do, and was off by 0.38 eV on average (76% of their mean size, or 3.7 decades in a rate at 250 °C), and rev-vdW-DF2 by 0.30 eV (59%). A second check judged r²SCAN+rVV10's mean errors by pass marks that we fixed beforehand. Its measurements are mostly of small molecules, and its desorptions mostly of weakly bound ones, near 200 K. The 55 free-energy barriers to desorption from metals were 22% off, mostly too high, which passes, but is no better than guessing one value for all (rev-vdW-DF2 was 30% off, mostly too low, and misses). Without Au and Ag r²SCAN+rVV10's error is 32%, which would miss. The 31 on bare oxides and graphite were 18% off, which passes (rev-vdW-DF2 was 29% off, and misses). The 20 prefactors of desorption were 1.5 decades off, mostly too high, which only just passes, but is no better than guessing one value for all. The 16 free-energy barriers to a first reaction on metals were 26% off, mostly too low, which misses (rev-vdW-DF2 was 26% off, mostly too low, and misses). The 14 free-energy barriers to a layer's decomposition on metals were 51% off, mostly too high, which misses, and is no better than guessing one value for all (rev-vdW-DF2 was 50% off, and misses). The worst was four times too high, in a perfect layer that left its fragments no free site, and 3 more layers gave no value. The 10 chances that a precursor reacts at a collision were 4.2 decades off, too high in 8, which misses, and is no better than guessing one value for all (rev-vdW-DF2 was 4.0 decades off, too high in 8, and misses). About half of those references are our estimates from the dose that saturates a face, whereas the calculation is for its best site. The 12 chances that H₂ or CH₄ reacts at a collision with a metal were 1.6 decades off, too high in 12, which passes (rev-vdW-DF2 was 1.0 decades off, too high in 10, and passes). The 43 full layers' densities were 27% off, which misses. On metals the outcome was right for 42 of 43 molecules that react on heating, and 18 of 27 that leave whole, which misses. Another 5 of its slowest cases hadn't ended. No rate was checked for a precursor of Mo, Ru or Hf, on a native oxide, or for any precursor on a layer. These are calculated steps on ideal slabs, and no forecast of whether or where a film grows, even where the methods agree. A rule that we built on such steps called 22 of 50 published cases of selective deposition rightly (44%), where always saying “no selectivity” gets 25."], "members": [{"member": "H₂ [hydrogen]", "note": "C₂H₂N₃* + H₂ → triazole + H*. The layer is crowded, in that its weakest molecule gains 0.5 eV less than a lone one in r²SCAN+rVV10. Any one molecule's loss can relieve that, so a fast loss may only thin the layer.", "r²SCAN+rVV10": 3.04, "rev-vdW-DF2": 2.78, "optB88-vdW": 2.8, "HSE06-D3(BJ)": 3.08, "ωB97M-V": 3.21}, {"member": "H₂O [water]", "note": "C₂H₂N₃* + H₂O → triazole + OH*. Another proposed path, which might be lower, came to nothing in DFT. A stretch of its way has no located saddle, and a higher one may lie there. One of its bonds parts where no saddle was located, so its saddle is that of another stage. The layer is crowded, in that its weakest molecule gains 0.5 eV less than a lone one in r²SCAN+rVV10. Any one molecule's loss can relieve that, so a fast loss may only thin the layer.", "r²SCAN+rVV10": 1.52, "rev-vdW-DF2": 1.54, "optB88-vdW": 1.55, "HSE06-D3(BJ)": 1.75, "ωB97M-V": 1.67}], "agreement": {"margin": 0.03, "all methods": {"on_each_member's_sign": {"agree": 2, "disagree": 0}, "on_each_pair's_order": {"agree": 1, "disagree": 0}}, "rev-vdW-DF2 against r²SCAN+rVV10": {"on_each_member's_sign": {"agree": 2, "disagree": 0}, "on_each_pair's_order": {"agree": 1, "disagree": 0}, "mean_difference": -0.12, "mean_absolute_difference_as_percent_of_the_mean_size": 6.1, "mean_absolute_difference_in_changes_between_members_as_percent_of_their_mean_size": 18.4}, "optB88-vdW against r²SCAN+rVV10": {"on_each_member's_sign": {"agree": 2, "disagree": 0}, "on_each_pair's_order": {"agree": 1, "disagree": 0}, "mean_difference": -0.105, "mean_absolute_difference_as_percent_of_the_mean_size": 5.9, "mean_absolute_difference_in_changes_between_members_as_percent_of_their_mean_size": 17.8}, "HSE06-D3(BJ) against r²SCAN+rVV10": {"on_each_member's_sign": {"agree": 2, "disagree": 0}, "on_each_pair's_order": {"agree": 1, "disagree": 0}, "mean_difference": 0.135, "mean_absolute_difference_as_percent_of_the_mean_size": 5.9, "mean_absolute_difference_in_changes_between_members_as_percent_of_their_mean_size": 12.5}, "ωB97M-V against r²SCAN+rVV10": {"on_each_member's_sign": {"agree": 2, "disagree": 0}, "on_each_pair's_order": {"agree": 1, "disagree": 0}, "mean_difference": 0.16, "mean_absolute_difference_as_percent_of_the_mean_size": 7.0, "mean_absolute_difference_in_changes_between_members_as_percent_of_their_mean_size": 1.3}}}, {"quantity": "the fastest reaction's barrier from the bound molecule, in eV", "methods_and_checks": ["Each member is the first loss from one small, full layer, of a molecule from its better-held half (or of the nearest pairs, for a disulfide). A molecule's going back as it came is left out of the losses by heat. Which sorts were searched depends on what lies near those molecules, such as a proton of the face's, so a difference between members may be their packings' doing. A lower path, or another reaction altogether, may exist. Plane-wave PAW DFT on slabs in the DFT code. Learned potentials proposed the structures, r²SCAN+rVV10 converged them, and any other method is a single point on those. Energies have no zero-point terms. The fastest of the searched reactions is taken for each member, by transition-state theory at 250 °C and 10 Pa, so its sort can change along the series. No rate can exceed the gas's collisions with a site. A star marks what is bound to the surface, and an amorphous face is one small patch, whose sites may not be typical. A product can fall back until its by-product leaves, or until a further step uses it up, which is assumed to take a second. An H atom that splits off an arriving molecule on a metal is assumed not to return. This method's transition states missed our check against measurements: r²SCAN+rVV10 put 18 of 19, mostly of small molecules on silicon and metals, lower against the gas than experiments do, and was off by 0.38 eV on average (76% of their mean size, or 3.7 decades in a rate at 250 °C), and rev-vdW-DF2 by 0.30 eV (59%). A second check judged r²SCAN+rVV10's mean errors by pass marks that we fixed beforehand. Its measurements are mostly of small molecules, and its desorptions mostly of weakly bound ones, near 200 K. The 55 free-energy barriers to desorption from metals were 22% off, mostly too high, which passes, but is no better than guessing one value for all (rev-vdW-DF2 was 30% off, mostly too low, and misses). Without Au and Ag r²SCAN+rVV10's error is 32%, which would miss. The 31 on bare oxides and graphite were 18% off, which passes (rev-vdW-DF2 was 29% off, and misses). The 20 prefactors of desorption were 1.5 decades off, mostly too high, which only just passes, but is no better than guessing one value for all. The 16 free-energy barriers to a first reaction on metals were 26% off, mostly too low, which misses (rev-vdW-DF2 was 26% off, mostly too low, and misses). The 14 free-energy barriers to a layer's decomposition on metals were 51% off, mostly too high, which misses, and is no better than guessing one value for all (rev-vdW-DF2 was 50% off, and misses). The worst was four times too high, in a perfect layer that left its fragments no free site, and 3 more layers gave no value. The 10 chances that a precursor reacts at a collision were 4.2 decades off, too high in 8, which misses, and is no better than guessing one value for all (rev-vdW-DF2 was 4.0 decades off, too high in 8, and misses). About half of those references are our estimates from the dose that saturates a face, whereas the calculation is for its best site. The 12 chances that H₂ or CH₄ reacts at a collision with a metal were 1.6 decades off, too high in 12, which passes (rev-vdW-DF2 was 1.0 decades off, too high in 10, and passes). The 43 full layers' densities were 27% off, which misses. On metals the outcome was right for 42 of 43 molecules that react on heating, and 18 of 27 that leave whole, which misses. Another 5 of its slowest cases hadn't ended. No rate was checked for a precursor of Mo, Ru or Hf, on a native oxide, or for any precursor on a layer. These are calculated steps on ideal slabs, and no forecast of whether or where a film grows, even where the methods agree. A rule that we built on such steps called 22 of 50 published cases of selective deposition rightly (44%), where always saying “no selectivity” gets 25."], "members": [{"member": "H₂ [hydrogen]", "note": "C₂H₂N₃* + H₂ → triazole + H*. The layer is crowded, in that its weakest molecule gains 0.5 eV less than a lone one in r²SCAN+rVV10. Any one molecule's loss can relieve that, so a fast loss may only thin the layer.", "r²SCAN+rVV10": 3.15, "rev-vdW-DF2": 2.88, "optB88-vdW": 2.94, "HSE06-D3(BJ)": 3.2, "ωB97M-V": 3.35}, {"member": "H₂O [water]", "note": "C₂H₂N₃* + H₂O → triazole + OH*. Another proposed path, which might be lower, came to nothing in DFT. A stretch of its way has no located saddle, and a higher one may lie there. One of its bonds parts where no saddle was located, so its saddle is that of another stage. The layer is crowded, in that its weakest molecule gains 0.5 eV less than a lone one in r²SCAN+rVV10. Any one molecule's loss can relieve that, so a fast loss may only thin the layer.", "r²SCAN+rVV10": 2.32, "rev-vdW-DF2": 2.25, "optB88-vdW": 2.3, "HSE06-D3(BJ)": 2.43, "ωB97M-V": 2.46}], "agreement": {"margin": 0.03, "all methods": {"on_each_member's_sign": {"agree": 2, "disagree": 0}, "on_each_pair's_order": {"agree": 1, "disagree": 0}}, "rev-vdW-DF2 against r²SCAN+rVV10": {"on_each_member's_sign": {"agree": 2, "disagree": 0}, "on_each_pair's_order": {"agree": 1, "disagree": 0}, "mean_difference": -0.17, "mean_absolute_difference_as_percent_of_the_mean_size": 6.2, "mean_absolute_difference_in_changes_between_members_as_percent_of_their_mean_size": 24.1}, "optB88-vdW against r²SCAN+rVV10": {"on_each_member's_sign": {"agree": 2, "disagree": 0}, "on_each_pair's_order": {"agree": 1, "disagree": 0}, "mean_difference": -0.115, "mean_absolute_difference_as_percent_of_the_mean_size": 4.2, "mean_absolute_difference_in_changes_between_members_as_percent_of_their_mean_size": 22.9}, "HSE06-D3(BJ) against r²SCAN+rVV10": {"on_each_member's_sign": {"agree": 2, "disagree": 0}, "on_each_pair's_order": {"agree": 1, "disagree": 0}, "mean_difference": 0.08, "mean_absolute_difference_as_percent_of_the_mean_size": 2.9, "mean_absolute_difference_in_changes_between_members_as_percent_of_their_mean_size": 7.2}, "ωB97M-V against r²SCAN+rVV10": {"on_each_member's_sign": {"agree": 2, "disagree": 0}, "on_each_pair's_order": {"agree": 1, "disagree": 0}, "mean_difference": 0.17, "mean_absolute_difference_as_percent_of_the_mean_size": 6.2, "mean_absolute_difference_in_changes_between_members_as_percent_of_their_mean_size": 7.2}}}, {"quantity": "the fastest reaction's effective free-energy barrier G at 250 °C and 10 Pa, in eV, such that its rate for a site is (kT/h) exp(−G/kT)", "methods_and_checks": ["Each member is the first loss from one small, full layer, of a molecule from its better-held half (or of the nearest pairs, for a disulfide). A molecule's going back as it came is left out of the losses by heat. Which sorts were searched depends on what lies near those molecules, such as a proton of the face's, so a difference between members may be their packings' doing. A lower path, or another reaction altogether, may exist. Plane-wave PAW DFT on slabs in the DFT code. Learned potentials proposed the structures, r²SCAN+rVV10 converged them, and any other method is a single point on those. Energies have no zero-point terms. The fastest of the searched reactions is taken for each member, by transition-state theory at 250 °C and 10 Pa, so its sort can change along the series. No rate can exceed the gas's collisions with a site. A star marks what is bound to the surface, and an amorphous face is one small patch, whose sites may not be typical. A product can fall back until its by-product leaves, or until a further step uses it up, which is assumed to take a second. An H atom that splits off an arriving molecule on a metal is assumed not to return. This method's transition states missed our check against measurements: r²SCAN+rVV10 put 18 of 19, mostly of small molecules on silicon and metals, lower against the gas than experiments do, and was off by 0.38 eV on average (76% of their mean size, or 3.7 decades in a rate at 250 °C), and rev-vdW-DF2 by 0.30 eV (59%). A second check judged r²SCAN+rVV10's mean errors by pass marks that we fixed beforehand. Its measurements are mostly of small molecules, and its desorptions mostly of weakly bound ones, near 200 K. The 55 free-energy barriers to desorption from metals were 22% off, mostly too high, which passes, but is no better than guessing one value for all (rev-vdW-DF2 was 30% off, mostly too low, and misses). Without Au and Ag r²SCAN+rVV10's error is 32%, which would miss. The 31 on bare oxides and graphite were 18% off, which passes (rev-vdW-DF2 was 29% off, and misses). The 20 prefactors of desorption were 1.5 decades off, mostly too high, which only just passes, but is no better than guessing one value for all. The 16 free-energy barriers to a first reaction on metals were 26% off, mostly too low, which misses (rev-vdW-DF2 was 26% off, mostly too low, and misses). The 14 free-energy barriers to a layer's decomposition on metals were 51% off, mostly too high, which misses, and is no better than guessing one value for all (rev-vdW-DF2 was 50% off, and misses). The worst was four times too high, in a perfect layer that left its fragments no free site, and 3 more layers gave no value. The 10 chances that a precursor reacts at a collision were 4.2 decades off, too high in 8, which misses, and is no better than guessing one value for all (rev-vdW-DF2 was 4.0 decades off, too high in 8, and misses). About half of those references are our estimates from the dose that saturates a face, whereas the calculation is for its best site. The 12 chances that H₂ or CH₄ reacts at a collision with a metal were 1.6 decades off, too high in 12, which passes (rev-vdW-DF2 was 1.0 decades off, too high in 10, and passes). The 43 full layers' densities were 27% off, which misses. On metals the outcome was right for 42 of 43 molecules that react on heating, and 18 of 27 that leave whole, which misses. Another 5 of its slowest cases hadn't ended. No rate was checked for a precursor of Mo, Ru or Hf, on a native oxide, or for any precursor on a layer. These are calculated steps on ideal slabs, and no forecast of whether or where a film grows, even where the methods agree. A rule that we built on such steps called 22 of 50 published cases of selective deposition rightly (44%), where always saying “no selectivity” gets 25."], "members": [{"member": "H₂ [hydrogen]", "note": "C₂H₂N₃* + H₂ → triazole + H*. In r²SCAN+rVV10 that rate is 10^-24.5 s⁻¹. The layer is crowded, in that its weakest molecule gains 0.5 eV less than a lone one in r²SCAN+rVV10. Any one molecule's loss can relieve that, so a fast loss may only thin the layer.", "r²SCAN+rVV10": 3.89, "rev-vdW-DF2": 3.63, "optB88-vdW": 3.66, "HSE06-D3(BJ)": 3.93, "ωB97M-V": 4.07}, {"member": "H₂O [water]", "note": "C₂H₂N₃* + H₂O → triazole + OH*. Another proposed path, which might be lower, came to nothing in DFT. A stretch of its way has no located saddle, and a higher one may lie there. One of its bonds parts where no saddle was located, so its saddle is that of another stage. In r²SCAN+rVV10 that rate is 10^-14.6 s⁻¹. The layer is crowded, in that its weakest molecule gains 0.5 eV less than a lone one in r²SCAN+rVV10. Any one molecule's loss can relieve that, so a fast loss may only thin the layer.", "r²SCAN+rVV10": 2.87, "rev-vdW-DF2": 2.89, "optB88-vdW": 2.9, "HSE06-D3(BJ)": 3.1, "ωB97M-V": 3.02}], "agreement": {"margin": 0.05, "all methods": {"on_each_member's_sign": {"agree": 2, "disagree": 0}, "on_each_pair's_order": {"agree": 1, "disagree": 0}}, "rev-vdW-DF2 against r²SCAN+rVV10": {"on_each_member's_sign": {"agree": 2, "disagree": 0}, "on_each_pair's_order": {"agree": 1, "disagree": 0}, "mean_difference": -0.12, "mean_absolute_difference_as_percent_of_the_mean_size": 4.1, "mean_absolute_difference_in_changes_between_members_as_percent_of_their_mean_size": 27.5}, "optB88-vdW against r²SCAN+rVV10": {"on_each_member's_sign": {"agree": 2, "disagree": 0}, "on_each_pair's_order": {"agree": 1, "disagree": 0}, "mean_difference": -0.1, "mean_absolute_difference_as_percent_of_the_mean_size": 3.8, "mean_absolute_difference_in_changes_between_members_as_percent_of_their_mean_size": 25.5}, "HSE06-D3(BJ) against r²SCAN+rVV10": {"on_each_member's_sign": {"agree": 2, "disagree": 0}, "on_each_pair's_order": {"agree": 1, "disagree": 0}, "mean_difference": 0.135, "mean_absolute_difference_as_percent_of_the_mean_size": 4.0, "mean_absolute_difference_in_changes_between_members_as_percent_of_their_mean_size": 18.6}, "ωB97M-V against r²SCAN+rVV10": {"on_each_member's_sign": {"agree": 2, "disagree": 0}, "on_each_pair's_order": {"agree": 1, "disagree": 0}, "mean_difference": 0.165, "mean_absolute_difference_as_percent_of_the_mean_size": 4.9, "mean_absolute_difference_in_changes_between_members_as_percent_of_their_mean_size": 2.9}}}]}